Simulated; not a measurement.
{"formula": "K3SbS4", "space_group": "Cmc2_1", "property": "a first look at the phonon spectrum and its stability", "method": {"name": "harmonic phonons in a learned potential, starting from the crystal as relaxed in r²SCAN+rVV10", "program": "the learned potential PET-OMAD", "settings": {"potential": "PET-OMAD"}, "run_in": "PET-OMAD", "by_quantity": ["standard entropy: PET-OMAD, harmonic, on a structure that the potential relaxed and DFT didn't, at 298 K", "heat capacity: PET-OMAD, harmonic, at constant volume, on a structure that the potential relaxed and DFT didn't, at 298 K", "highest phonon at Γ without LO–TO splitting: PET-OMAD, harmonic, on a structure that the potential relaxed and DFT didn't"], "in_general": "The potential, and not DFT, relaxes the crystal. Force constants come from moving each atom in a supercell. A potential has no electric fields or spins, so the LO–TO splitting is missing. In PET-MAD, 14 of 217 non-magnetic crystals known at room temperature have imaginary modes, and nine in ten of the stable ones' entropies lie within 8% of measured ones (CRC Handbook; Robie and Hemingway, 1995). The potential gives the forces, and no DFT is run. Our own scripts relax the crystal, and find the force constants and frequencies at the calculated wavevectors. phonopy interpolates, and the scripts sum over its modes."}, "notes": ["Dispersion: every mode's frequency in cm⁻¹ along three lines from Γ, in the reciprocal axes of the conventional cell, up to the wave that doubles the primitive cell. A point with * is interpolated."], "caution": "Some of these results are doubtful; see the notes after them.", "structure": {"cell": {"a": 10.585, "b": 11.229, "c": 7.64}, "sites": [["K", "4a", 0, 0.2026, 0], ["K", "8b", 0.2235, 0.4698, 0.0091], ["Sb", "4a", 0, 0.2552, 0.5009], ["S", "4a", 0, 0.07, 0.356], ["S", "4a", 0, 0.4106, 0.294], ["S", "8b", 0.1808, 0.2707, 0.6776]], "relaxed_in": "r²SCAN+rVV10", "starting_structure": "a measured one from the Crystallography Open Database"}, "values": {"has_no_imaginary_phonon_by_a_learned_potential": true, "lowest_optical_phonon_at_Γ_(negative_if_imaginary)_by_a_learned_potential_in_cm⁻¹": 18, "highest_phonon_at_Γ_without_the_LO_shift_by_a_learned_potential_in_cm⁻¹": 368, "lowest_phonon_among_the_waves_that_double_the_cell_(negative_if_imaginary)_by_a_learned_potential_in_cm⁻¹": 13, "most_imaginary_phonon_(negative_or_0_if_there_is_none)_by_a_learned_potential_in_cm⁻¹": 0, "top_of_the_phonon_spectrum_by_a_learned_potential_in_cm⁻¹": 373, "mean_phonon_frequency_by_a_learned_potential_in_cm⁻¹": 155, "ratio_of_the_lowest_phonon_gap's_upper_edge_to_its_lower_(1_if_there_is_no_gap)_by_a_learned_potential": 1.08, "zero-point_energy_by_a_learned_potential_in_meV_per_atom": 28.8, "vibrational_entropy_at_298_K_by_a_learned_potential_in_J/(K·mol_of_atoms)": 38.4, "harmonic_heat_capacity_at_298_K_by_a_learned_potential_in_J/(K·mol_of_atoms)": 23.4}, "notes_on_the_results": {"notes": ["Harmonic phonons in the learned potential PET-OMAD, which learned PBEsol, from moving each atom in a supercell at least 21 Å across. The potential itself relaxed the crystal, to 28.45 Å³ per atom, and every value here is for that structure, which DFT didn't relax. The potential has no electric fields, so a polar insulator's LO–TO splitting is missing, and the top of its spectrum may be too low.", "Stability: no mode is imaginary at the wavevectors that were calculated. Between them the interpolation dips to 5i cm⁻¹ in a few modes, which is probably its own error.", "At Γ the optical modes are at 18, 46, 50, 52, 56, 58, 58, 79, 80, 81, 83, 92, 99, 110, 111, 119, 120, 120, 127, 128, 135, 135, 136, 137, 141, 142, 145, 166, 166, 167, 169, 181, 182, 182, 185, 187, 188, 340, 341, 354, 356, 359, 362, 365 and 368 cm⁻¹. The whole spectrum's top is 373 cm⁻¹.", "On the zone's boundary, where a wave doubles the cell, the lowest mode at each point is 13 cm⁻¹ at q = (0, 0, 1/2), 17 cm⁻¹ at q = (1/2, 1/2, 0), 29 cm⁻¹ at q = (1, 0, 0), 36 cm⁻¹ at q = (1/2, 1/2, 1/2) and 47 cm⁻¹ at q = (1, 0, 1/2). The softest has 63% of its kinetic energy on K, 25% on S and 12% on Sb. K moves furthest. Here q is in the reciprocal axes of the conventional cell.", "Branches, with each element's share of their kinetic energy: 30 from 0 to 153 cm⁻¹ (55% K, 32% S, 13% Sb); 10 from 164 to 199 cm⁻¹ (80% S, 14% K); 2 from 340 to 342 cm⁻¹ (100% S); 6 from 354 to 373 cm⁻¹ (74% S, 26% Sb). The widest gap between them spans 141 cm⁻¹. The lowest gap runs from 153 to 164 cm⁻¹, and the frequency of its upper edge is 1.08 times that of its lower edge.", "The mean frequency is 155 cm⁻¹. By element it is 102 for K, 155 for Sb and 194 for S. At 298 K the root-mean-square displacement along one axis, averaged over all directions, is 0.225 Å for K, 0.149 Å for Sb and 0.178 Å for S. No displacement here counts as a value, and each may be far off, since they rest on the longest waves, which the interpolation makes too soft.", "The zero-point energy is 28.8 meV per atom, and the vibrational free energy, with it, is −37 meV per atom at 298 K, −186 at 600 K and −443 at 1000 K. At 298 K the entropy is 38.4 and the heat capacity at constant volume 23.4 J/(K·mol of atoms), which is 94% of 3R. These leave out anharmonicity, thermal expansion and any part of the electrons or spins.", "Along (ζ, 0, 0), ζ = 0: 0 (×3), 18, 46, 50, 52, 56, 58, 58, 79, 80, 81, 83, 92, 99, 110, 111, 119, 120, 120, 127, 128, 135, 135, 136, 137, 141, 142, 145, 166, 166, 167, 169, 181, 182, 182, 185, 187, 188, 340, 341, 354, 356, 359, 362, 365, 368; ζ = 1/2*: 14, 27, 43, 43, 46, 50, 53, 57, 60, 70, 74 (×2), 88, 91, 96, 99, 103, 105, 117, 117, 120, 124, 128, 130, 133, 135, 136, 141, 142, 145, 168, 168, 171, 173, 182, 182, 184, 188, 189, 196, 340, 342, 354, 358, 363, 365, 366, 371; ζ = 1: 29, 41, 41, 46, 54, 58, 58, 61, 63, 70, 74, 81, 83, 95, 95, 96, 99, 102, 106, 114, 124, 126, 127, 129, 130, 132, 136, 136, 142, 145, 172, 173, 173, 175, 182, 182, 183, 185, 188, 191, 341, 342, 355, 359, 361, 363, 368, 372.", "Along (0, ζ, 0), ζ = 0: as above; ζ = 1/2*: 16, 25, 40, 41, 45, 45, 53, 57, 63, 63, 76, 78, 85, 88, 92, 99, 106, 113, 114, 119, 122, 123, 126, 129, 133, 134, 134, 139, 141, 144, 167, 169, 170, 172, 180, 183, 185, 187, 187, 194, 340, 341, 358, 359, 360, 363, 365, 370; ζ = 1: 29, 41, 41, 46, 54, 58, 58, 61, 63, 70, 74, 81, 83, 95, 95, 96, 99, 102, 106, 114, 124, 126, 127, 129, 130, 132, 136, 136, 142, 145, 172, 173, 173, 175, 182, 182, 183, 185, 188, 191, 341, 342, 355, 359, 361, 363, 368, 372.", "Along (0, 0, ζ), ζ = 0: as above; ζ = 1/4*: 4, 15, 18, 37, 42, 47, 50, 55, 61, 63, 77, 81, 86, 88, 96, 99, 105, 106, 119, 120, 120, 126, 131, 133, 134, 136, 136, 140, 142, 145, 167, 168, 169, 169, 182, 183, 183, 184, 191, 193, 340, 341, 355, 359, 360, 364, 367, 368; ζ = 1/2: 13 (×2), 31 (×2), 44 (×2), 58 (×2), 73 (×2), 74 (×2), 96 (×2), 97 (×2), 99 (×2), 116 (×2), 119 (×2), 133 (×2), 136 (×2), 136 (×2), 146 (×2), 167 (×2), 170 (×2), 182 (×2), 184 (×2), 197 (×2), 341 (×2), 356 (×2), 363 (×2), 370 (×2)."], "on_the_method": {"caveats": ["Stability: no mode is imaginary at the wavevectors that were calculated. Between them the interpolation dips to 5i cm⁻¹ in a few modes, which is probably its own error."]}}, "run_times": {"this_calculation": ["The learned potential PET-OMAD, relaxation, and finite-displacement phonons in a supercell (256 atoms, 96 displacements): 61 s on 4 vCPUs (AMD EPYC).", "phonopy, phonon spectrum and thermal properties from given force constants (16 atoms): 2 s on 4 vCPUs (AMD EPYC).", "phonopy, phonon dispersion from given force constants (16 atoms): 2 s on 4 vCPUs (AMD EPYC).", "Together these used 4.3 vCPU-minutes."]}}